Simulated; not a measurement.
{"formula": "C8H5NOS2", "space_group": "Pna2_1", "property": "electric field gradients and quadrupole couplings", "method": {"name": "r²SCAN+rVV10", "program": "dft", "known_error": "In our tests on 74 crystals, 83 quadrupole couplings of various elements lay typically 10% from the measured ones, and within 25% four times in five, though small ones can be far off."}, "notes": ["The gradients are for atoms at rest. Vzz is the tensor's principal value of largest size. A coupling is the size of eQVzz/h, for the isotope's tabulated quadrupole moment Q (Stone, IAEA, INDC(NDS)-0833, 2021). A site's number counts its element's sites in the structure's order.", "Our tests had no ²H, and no ¹⁴N in a molecule. Where water or a CH₃, NH₃ or NH₄ group turns, a measured coupling is an average, and can be far smaller.", "The remaining notes are on the crystal's structure and ground state.", "In a crystal of molecules, the gap in r²SCAN+rVV10 was typically 35 to 45% narrower than by G₀W₀ in our tests."], "caution": "Some of these results are doubtful; see the notes after them.", "structure": {"cell": {"a": 11.069, "b": 5.376, "c": 12.976}, "sites": [["C", "4a", 0.0061, 0.0417, 0], ["C", "4a", 0.0386, 0.5535, 0.3363], ["C", "4a", 0.0431, 0.8621, 0.0699], ["C", "4a", 0.0683, 0.3875, 0.8803], ["C", "4a", 0.0945, 0.1935, 0.9556], ["C", "4a", 0.115, 0.7685, 0.7612], ["C", "4a", 0.165, 0.8379, 0.0938], ["C", "4a", 0.2454, 0.0009, 0.0472], ["H", "4a", 0.023, 0.2547, 0.6077], ["H", "4a", 0.0889, 0.9336, 0.4817], ["H", "4a", 0.1236, 0.6456, 0.3533], ["H", "4a", 0.1586, 0.4936, 0.5643], ["H", "4a", 0.1976, 0.6983, 0.147], ["O", "4a", 0.1621, 0.9414, 0.7169], ["N", "4a", 0.2122, 0.174, 0.9798], ["S", "4a", 0.0414, 0.3109, 0.2499], ["S", "4a", 0.1932, 0.5636, 0.8436]], "relaxed_in": "r²SCAN+rVV10", "starting_structure": "a measured one from the Crystallography Open Database"}, "values": {"sites": {"C1": {"Vzz_1e21_V_per_m2": 2.85, "asymmetry": 0.17}, "C2": {"Vzz_1e21_V_per_m2": -2.13, "asymmetry": 0.05}, "C3": {"Vzz_1e21_V_per_m2": 3.74, "asymmetry": 0.07}, "C4": {"Vzz_1e21_V_per_m2": -2.08, "asymmetry": 0.33}, "C5": {"Vzz_1e21_V_per_m2": 2.29, "asymmetry": 0.59}, "C6": {"Vzz_1e21_V_per_m2": -2.43, "asymmetry": 0.81}, "C7": {"Vzz_1e21_V_per_m2": 3.15, "asymmetry": 0.06}, "C8": {"Vzz_1e21_V_per_m2": 3.0, "asymmetry": 0.57}, "H1": {"Vzz_1e21_V_per_m2": 2.91, "asymmetry": 0.05, "isotope": "2H", "quadrupole_coupling_size_MHz": 0.201, "highest_NQR_line_MHz": 0.153}, "H2": {"Vzz_1e21_V_per_m2": 2.76, "asymmetry": 0.07, "isotope": "2H", "quadrupole_coupling_size_MHz": 0.191, "highest_NQR_line_MHz": 0.146}, "H3": {"Vzz_1e21_V_per_m2": 2.75, "asymmetry": 0.09, "isotope": "2H", "quadrupole_coupling_size_MHz": 0.19, "highest_NQR_line_MHz": 0.147}, "H4": {"Vzz_1e21_V_per_m2": 2.84, "asymmetry": 0.07, "isotope": "2H", "quadrupole_coupling_size_MHz": 0.196, "highest_NQR_line_MHz": 0.15}, "H5": {"Vzz_1e21_V_per_m2": 2.81, "asymmetry": 0.06, "isotope": "2H", "quadrupole_coupling_size_MHz": 0.194, "highest_NQR_line_MHz": 0.149}, "O": {"Vzz_1e21_V_per_m2": -12.5, "asymmetry": 0.28, "isotope": "17O", "quadrupole_coupling_size_MHz": 7.72, "highest_NQR_line_MHz": 2.28}, "N": {"Vzz_1e21_V_per_m2": -8.97, "asymmetry": 0.22, "Vzz_axis": "at 57° to its shortest bond (to C)", "isotope": "14N", "quadrupole_coupling_size_MHz": 4.43, "highest_NQR_line_MHz": 3.57}, "S1": {"Vzz_1e21_V_per_m2": 16.8, "asymmetry": 0.77, "isotope": "33S", "quadrupole_coupling_size_MHz": 28.2, "highest_NQR_line_MHz": 15.5}, "S2": {"Vzz_1e21_V_per_m2": 16.9, "asymmetry": 0.91, "isotope": "33S", "quadrupole_coupling_size_MHz": 28.3, "highest_NQR_line_MHz": 16.0}}}, "ground_state": {"method": "r²SCAN+rVV10", "program": "dft", "energy_above_hull_meV_per_atom": 258, "magnetic_order": "none"}, "notes_on_the_results": {"notes": ["By Löwdin's projections, N's p orbital along the axis of Vzz holds 1.60 electrons, and the two across it 1.16 each on average. These counts move charge from anions to cations, so they compare only between sites with like neighbours, and to about 0.03 electron. In our tests such counts followed large changes of a gradient, but not always those of about 10%.", "Where the asymmetry is near 1, Vzz's sign and axis say little.", "The remaining notes are on the crystal's structure and ground state.", "Its volume ends 5% smaller than in the measured structure from which it began. The calculation leaves out thermal and zero-point expansion."]}, "run_times": {"this_property": ["r²SCAN+rVV10 single point with electric field gradients (68 atoms, 60 k-points): 40 s on 16 vCPUs (Intel Xeon).", "r²SCAN+rVV10 single point (68 atoms, 60 k-points): 60 s on 16 vCPUs (Intel Xeon).", "Together these used 27 vCPU-minutes."]}}